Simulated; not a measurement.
{"formula": "BaMgRhAl2", "space_group": "P4/mmm", "property": "Bader charges", "method": {"name": "r²SCAN, with Bader's analysis of the density", "program": "our DFT code", "known_error": "In our tests on over 100 crystals, our DFT code's and VASP's mean charges of an element differed by 0.01 e in the median, and by about 0.3 e at most, in perchlorates, where our DFT code's match a calculation with all the electrons."}, "notes": ["A Bader charge is not an oxidation state: in a salt it's usually smaller, and in an alloy it also counts how the atoms share the space.", "Our own script averages the atoms' charges, and gives any maximum of the density on a bond between two like atoms of a non-metal or metalloid to those atoms.", "Electrons between the atoms, as in an electride, count as an atom's unless the density has a maximum there."], "caution": "The crystal's structure or ground state is in some doubt; see the notes after the results.", "values": {"mean_charges_e": {"Ba": 0.95, "Mg": 1.34, "Rh": -4.35, "Al": 1.03}, "mean_basin_volumes_Å3": {"Ba": 29.1, "Mg": 9.3, "Rh": 46.7, "Al": 16.4}}, "structure": {"cell": {"a": 4.827, "c": 5.061}, "sites": [["Ba", "1a", 0, 0, 0], ["Mg", "1c", 0.5, 0.5, 0], ["Rh", "1d", 0.5, 0.5, 0.5], ["Al", "2e", 0, 0.5, 0.5]], "relaxed_in": "r²SCAN", "starting_structure": "a calculated one from the Alexandria database"}, "ground_state": {"method": "r²SCAN", "program": "our DFT code", "energy_above_hull_meV_per_atom": 84, "magnetic_order": "ferromagnetic", "kind_of_order_is_decided_in_this_method": false}, "notes_on_the_results": {"notes": ["The remaining notes are on the crystal's structure and ground state.", "DFT often gives a metal weak moments that the real one lacks, so this one's may not be real."]}, "run_times": {"this_property": ["Our DFT code, r²SCAN single point with Bader charges (5 atoms, 700 k-points, spin-polarised): 55 s on 4 vCPUs (Intel Xeon)."]}}